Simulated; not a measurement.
{"formula": "LuBi3O6", "space_group": "R-3", "property": "point defect", "of": {"defect": "Zr on Lu's site", "site": ["Lu", "3a", 0, 0, 0]}, "method": {"name": "r²SCAN supercell at one k-point, searched from several starting structures in PBEsol, corrected for its size, and set against HSE06's band edges", "program": "VASP 6.6.1, with our DFT code for the band edges and the permittivity, and pydefect 0.10.1 for the correction", "known_error": "Twenty donors' levels were 0.15 eV from measured ones on average, but the seven deeper than 0.1 eV were 0.4 off and the worst 1.4; formation energies were 0.5 eV off for Schottky and Frenkel pairs, nearly all in halides, and a like calculation of neutral oxygen vacancies was 0.8 eV off."}, "notes": ["The band edges are HSE06's, by our DFT code, 3.5 eV apart. Aligned by the mean electrostatic potential, HSE06's valence-band top lies 0.50 eV below r²SCAN's, and its conduction-band bottom 0.21 eV above r²SCAN's, whose gap is 2.75 eV with the supercell's settings. These values leave out spin–orbit coupling, which narrows the ground state's gap by 0.25 eV. Unless it is said below, a deep level stays put while those edges move, so its depth changes by that edge's shift.", "Only the nearest neighbours are listed, so longer bonds may be left out.", "The remaining notes are on the crystal's structure and ground state.", "With spin–orbit coupling a gap in r²SCAN is usually too narrow, so it needn't be nearer the real one than the gap without."], "caution": "Some of these results are doubtful; see the notes after them.", "structure": {"cell": {"a": 10.336, "c": 10.951}, "sites": [["Lu", "3a", 0, 0, 0], ["Lu", "3b", 0, 0, 0.5], ["Bi", "18f", 0.0494, 0.257, 0.2058], ["O", "18f", 0.021, 0.1737, 0.869], ["O", "18f", 0.0526, 0.202, 0.3921]], "relaxed_in": "r²SCAN", "starting_structure": "a calculated one from the Materials Project"}, "values": {"stable_charges": null, "transition_levels": null, "formation_energy_with_fermi_level_at_valence_band_top_eV": null, "formation_energy_with_fermi_level_in_mid_gap_eV": null}, "ground_state": {"method": "r²SCAN", "program": "our DFT code", "energy_above_hull_meV_per_atom": 67, "magnetic_order": "none"}, "notes_on_the_results": {"notes": ["Charges from +1 to −3 were calculated, in a supercell of 60 atoms whose images lie 10.3 Å apart. There, at one mean-value k-point, away from Γ, VASP relaxed 19 defect structures with PBEsol, and then, with r²SCAN, the best at each charge that the defect held. A relaxation stops, often at its first step in the second functional, once it is predicted to gain under 4 meV more in the first or 8 meV in the second, and that gain is counted. One that runs out of steps may have up to 50 meV left. The size correction (after Kumagai and Oba) uses a static permittivity of 19 to 41 by axis. Of two sites it is on the one that is lowest at a charge of +1, by 0.08 eV in PBEsol. Its other charges were started only there, and on another site its levels may differ.", "The defect's levels aren't settled, since at a charge of −3 the whole cell rearranged. Started from the same rearrangement, the perfect supercell gains nothing that matters in PBEsol, so the rearrangement is the defect's own, and reaches too far for this cell.", "The study goes on without counting those runs of the defect, so none of the numbers below is settled. As the Fermi level rises through the gap, the defect's charge goes from +1 to −2, then −3. (+1/−2) lies 2.75 eV above the valence-band top and 0.70 eV below the conduction-band bottom. It takes more than one electron at once (negative U), and there the charge 0 lies 0.12 eV higher with its electron self-trapped (and its self-interaction taken out) and −1 lies 0.03 eV higher. (−2/−3) lies 3.31 eV above the valence-band top and 0.14 eV below the conduction-band bottom. A missing state could only deepen the donor level.", "At a charge of +1, it has 6 O at 2.06 to 2.18 Å, where Lu had 6 O at 2.22 Å. At a charge of −2, with one unpaired electron and 44% of the atoms' spin on one Bi, it has 6 O at 2.03 to 2.29 Å, where Lu had 6 O at 2.22 Å, and one O atom has moved 1.6 Å off its site. At a charge of −3, it has 6 O at 2.08 to 2.14 Å, where Lu had 6 O at 2.22 Å.", "Formation energy, not settled: −0.19 eV with the Fermi level in mid-gap (−1.91 eV at the valence-band top and −0.71 eV at the conduction-band bottom), under the conditions of growth that favour the defect most, with chemical potentials, counted from the elements at 0 K, of −7.06 eV for Zr and −6.44 eV for Lu, in equilibrium with elemental Bi, solid Bi₂O₃ from the Materials Project, solid Lu₂O₃ from the Materials Project and solid Lu₄Zr₃O₁₂ from the Materials Project. Where the energy is below zero, the defect would form until it had moved the Fermi level. These energies put the crystal 67 meV per atom above its competing phases of other formulas, so it is taken as level with them, which narrows the chemical potentials' range or fixes them.", "At a charge of −2 the defect can capture a hole from the valence-band top, which frees 2.73 eV. Its luminescence isn't settled, since its levels aren't, so these numbers are only for information. The atoms then move, by 6.8 amu^½ Å in mass-weighted distance, and give 0.88 eV to phonons, so the emission peaks at 1.85 eV. Of that relaxation, 0.25 eV is the correction for the cell's size, mostly for the ions' polarisation beyond it. The motion and its forces are only those within the cell. By the forces that set off that motion, the phonons' mean energy is 37 meV, and so the Huang–Rhys factor is 24. That makes the band 0.42 eV wide at half its height in the cold, and 0.54 eV at 300 K. The two states' parabolas cross 0.97 eV up, which is the classical barrier to capture without light. Any error in HSE06's gap passes into these energies. This capture is at the level (−1/−2), 2.73 eV above the valence-band top and 0.73 eV below the conduction-band bottom. That isn't among the levels above, since the state at a charge of −1 misses being stable by 0.03 eV where it comes nearest. In that state, it has 6 O at 2.03 to 2.26 Å, where Lu had 6 O at 2.22 Å, and one O atom has moved 1.2 Å off its site.", "At a charge of −3 at least one starting structure didn't settle, or rearranged the whole cell, and is left out. Where Zr has a partly filled d or f shell, its levels are less sure, since r²SCAN misplaces such a shell. That near the conduction-band bottom, and at so high a charge, (−2/−3) may not lie in the gap at all, given the error of the correction for the cell's size.", "These further numbers aren't settled. Another state at a charge of −3 isn't counted, since the whole cell rearranged. If it is counted, then by r²SCAN's own states, at +1, −1, −2 and −3, without the trapped one, (+1/−3) lies 0.85 eV below the conduction-band bottom.", "The remaining notes are on the crystal's structure and ground state.", "Without spin–orbit coupling, a wide gap in r²SCAN of an oxide of Bi is typically within about 10% of the measured edge of absorption."]}, "run_times": {"this_property": ["Our DFT code, r²SCAN single point (20 atoms, 54 k-points): 15 s on 4 vCPUs (AMD EPYC).", "Our DFT code, HSE06 single point with band energies (20 atoms, 54 k-points, bands at 1 k-point): 2.3 min on 16 vCPUs (AMD EPYC).", "Our DFT code, r²SCAN single point with band energies (20 atoms, 54 k-points, bands at 4 k-points): 6 s on 4 vCPUs (AMD EPYC 9R45).", "Our DFT code, r²SCAN DFPT Γ-point phonons, permittivity and Born charges with their ground state (20 atoms, 54 k-points, further k-points of its own for the field's response): 3.7 min on 4 vCPUs (Intel Xeon 6975P-C).", "pydefect, finite-size charge corrections, 31 runs: 2 to 3 s each on 4 vCPUs (AMD EPYC), summing to 67 s.", "Its runs, timed or not, include those on the perfect crystal, and any on an element, but not those behind its hull of competing phases."]}}